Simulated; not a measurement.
{"formula": "Ni6AlAs", "space_group": "P4/mmm", "property": "magnetic moments under pressure", "method": {"name": "r²SCAN, from cells of slightly less and more volume with the shape and atoms relaxed, at 0 K", "program": "dft", "known_error": "In our tests of r²SCAN on three strongly magnetic metals, the net moment's fall with pressure was within 12% of the measured one in two of them, but three times too small in YFe₂, and in 29 crystals whose d ln m/d ln V was 1 or more, another meta-GGA found no magnetic order in half, and typically differed by a factor of two in the rest."}, "caution": "The crystal's structure or ground state is in some doubt; see the notes after the results.", "structure": {"cell": {"a": 3.523, "c": 7.105}, "sites": [["Ni", "1a", 0, 0, 0], ["Ni", "1b", 0, 0, 0.5], ["Ni", "4i", 0, 0.5, 0.2504], ["Al", "1c", 0.5, 0.5, 0], ["As", "1d", 0.5, 0.5, 0.5]], "relaxed_in": "r²SCAN", "starting_structure": "a calculated one, made by putting other elements into a structure from the Materials Project or the Crystallography Open Database and relaxing it with the learned potential PET-OMat"}, "values": {"log_moment_slope_with_log_volume": 5.54, "hydrostatic_bulk_modulus_GPa": 205}, "ground_state": {"method": "r²SCAN", "program": "dft", "energy_above_hull_meV_per_atom": 28, "magnetic_order": "antiferromagnetic", "kind_of_order_is_decided_in_this_method": false}, "notes_on_the_results": {"notes": ["With 2% less and more volume (steps of 0.02 in ln V), and the shape and atoms relaxed, in the same magnetic order, the pressure changes by +4.30 and −3.90 GPa, which is a bulk modulus of 205 GPa. Each 1% of volume changes a by 0.32% and c by 0.35%.", "The integral of the spin density's size, which is 0.13 μB per atom, changes by −10.65% when squeezed and by +11.49% when stretched, so d ln m/d ln V is 5.54.", "The remaining notes are on the crystal's structure and ground state.", "The magnetic order is undecided, since the lowest states are too close to rank with confidence. Only some starts reach its moments, and DFT often gives such a metal moments that the real one lacks, so this one's may not be real."]}, "run_times": {"this_property": ["r²SCAN relaxation in a fixed cell, 7 runs (16 atoms, 484 k-points, spin-polarised): from 22 s (1 step) to 48 s (3 steps) on 16 vCPUs (AMD EPYC), summing to 4.2 min."]}}